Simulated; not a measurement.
{"formula": "TaPt8Ga2", "space_group": "C2/m", "property": "relaxed structure and formation energy", "method": {"name": "r²SCAN", "program": "our DFT code", "known_error": "On alloys and other crystals with few anions or none in our tests, it missed measured formation enthalpies by 0.05 eV per atom and volumes by 1.5% on average. Its competing phases and elements may have used any of our builds. Put on one zero, their energies agreed within 0.13 meV per atom in nine of ten, but about one magnetic run in fifty ended in another state."}, "notes": ["A learned potential took the relaxation's first steps, and DFT finished it. No distortion of lower symmetry was looked for, except any that an order of spins or orbitals brings, so the crystal may be unstable against one.", "The values with spin–orbit coupling rest on a further run, with no atom moved. All the others leave it out. In our tests on six compounds, our DFT code and VASP differed by 0.01 eV per atom on average in the coupling's effect on the formation energy.", "The hull is built from a list of measured and predicted phases of these elements, in the same method. Most of those were relaxed by a learned potential and then loosely by DFT, which in a few left the potential's cell as it was.", "In our tests the cohesive energies of 22 transition metals missed by 0.4 eV per atom on average, and a compound carries its elements' errors in proportion.", "The states at the Fermi level are averaged over about 0.1 eV.", "A label such as Pt1 counts that element's sites, in the structure's order.", "The formation energy is relative to bcc Ta, fcc Pt and α-Ga.", "Our list of phases has no other structure of this formula, so none was compared."], "values": {"formation_energy_eV_per_atom": -0.55, "energy_above_hull_meV_per_atom": 75, "cohesive_energy_eV_per_atom": 5.92, "band_gap_eV": 0.0, "states_at_fermi_level_per_eV_per_atom": 0.68, "unenhanced_sommerfeld_coefficient_mJ_per_K2_per_mol_of_atoms": 1.61, "density_g_per_cm3": 18.54, "volume_Å3_per_atom": 15.32, "magnetic_order": "none", "formation_energy_with_spin_orbit_eV_per_atom": -0.521, "band_gap_with_spin_orbit_eV": 0.0, "states_at_fermi_level_with_spin_orbit_per_eV_per_atom": 0.67, "dimensions_of_bonding": 3, "is_polar": false, "nearest_neighbours_Å": {"Pt–Ga": 2.53, "Ta–Pt": 2.7}, "neighbours": {"Ta": "12 Pt at 2.70 to 2.84 Å [cuboctahedron]", "Pt1": "3 Ga (2 at 2.53 and 1 at 2.86 Å), 1 Ta at 2.76 Å and 9 Pt at 2.77 to 3.38 Å", "Pt2": "3 Ga (1 at 2.53 and 2 at 2.84 Å), 1 Ta at 2.70 Å and 8 Pt at 2.75 to 2.90 Å [cuboctahedron]", "Pt3": "3 Ga (1 at 2.70 and 2 at 2.77 Å), 7 Pt at 2.77 to 2.90 Å and 2 Ta at 2.82 Å [cuboctahedron]", "Pt4": "1 Ga at 2.64 Å, 9 Pt at 2.72 to 3.03 Å and 2 Ta at 2.84 Å [cuboctahedron]", "Ga": "10 Pt at 2.53 to 2.86 Å"}, "shortest_distances_of_other_pairs_Å": {"Ga–Ga": 3.24, "Ta–Ga": 3.86}, "lowest_mixture_of_other_formulas": [{"formula": "TaPt6Ga", "space_group": "P4/mmm", "share_of_atoms": 0.485, "formation_energy_eV_per_atom": -0.644, "structure_is_by_analogy": true}, {"formula": "TaPt9Ga2", "space_group": "P4/mmm", "share_of_atoms": 0.364, "formation_energy_eV_per_atom": -0.597, "structure_is_by_analogy": true}, {"formula": "Pt3Ga2", "space_group": "P6_3/mmc", "share_of_atoms": 0.151, "formation_energy_eV_per_atom": -0.632, "structure_is_by_analogy": true}], "energy_above_that_mixture_meV_per_atom": 75}, "structure": {"cell": {"a": 14.097, "b": 4.023, "c": 6.376, "beta": 111.24}, "sites": [["Ta", "2a", 0, 0, 0], ["Pt", "4i", 0.1082, 0, 0.457], ["Pt", "4i", 0.1787, 0, 0.9329], ["Pt", "4i", 0.3555, 0, 0.802], ["Pt", "4i", 0.4605, 0, 0.2715], ["Ga", "4i", 0.2881, 0, 0.3473]], "relaxed_in": "r²SCAN", "before_relaxation": {"source": "a calculated one from the Alexandria database", "space_group": "C2/m", "cell": {"a": 14.214, "b": 4.047, "c": 6.406, "beta": 110.38}, "sites": [["Ta", "2a", 0, 0, 0], ["Pt", "4i", 0.1066, 0, 0.4568], ["Pt", "4i", 0.1793, 0, 0.9325], ["Pt", "4i", 0.3578, 0, 0.8063], ["Pt", "4i", 0.4595, 0, 0.2725], ["Ga", "4i", 0.2861, 0, 0.3493]]}}, "notes_on_the_results": {"notes": ["No lower state came from starting with parallel spins."]}, "run_times": {"relaxation_and_ground_state": ["The learned potential PET-MAD, first guess at the structure, which DFT may not use (11 atoms): 14 s on 4 vCPUs (AMD EPYC).", "Our DFT code, r²SCAN single point, 2 runs (11 atoms): 15 s (200 k-points, light settings) and 17 s (60 k-points, spin-polarised) on 4 vCPUs (Intel Xeon).", "Our DFT code, r²SCAN single point, 3 runs (11 atoms): from 5 s to 10 s (both of those: 200 k-points, spin-polarised, light settings) on 16 vCPUs, summing to 25 s.", "Our DFT code, r²SCAN relaxation (11 atoms, 240 k-points, 7 steps): 21 s on 16 vCPUs (Intel Xeon).", "Our DFT code, r²SCAN single point with band energies (11 atoms, 288 k-points, bands at 348 k-points): 21 s on 16 vCPUs (Intel Xeon).", "Our DFT code, r²SCAN single point with density of states (11 atoms, 135 k-points, 1,080-point k-mesh for the density of states): 5 s on 16 vCPUs (AMD EPYC).", "Our DFT code, r²SCAN+SOC single point with density of states (11 atoms, 135 k-points, 1,080-point k-mesh for the density of states): 64 s on 16 vCPUs (AMD EPYC).", "Together these used 39 vCPU-minutes."]}}